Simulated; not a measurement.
{"film": "organosilicate glass (SiCOH) with CH₂ as a quarter of its bridges", "guest": "Li", "method": "Plane-wave PAW DFT in our DFT code, at Γ, in fixed periodic cells with one added atom of the guest. Many starts were proposed by a learned potential, and r²SCAN found every structure here, with a cutoff of 330 eV, coarse grids and a held total spin. Energies are single points at those structures, with a free spin and the program's search for lower electronic states, in r²SCAN, r²SCAN+rVV10 and PBEsol at 570 eV, and in HSE06 and DD-PBE0 at 510 eV. (The cutoffs are smooth, and the program's warnings quote their upper ends, 10% higher.) Another method may prefer another site, spin or path than r²SCAN's. DD-PBE0 is PBE0 with 1/ε∞ of exact exchange, here 0.44. A full shell with a wide gap was tested for a magnetic state only in r²SCAN. There is no spin–orbit coupling, and no thermal or zero-point term. A cell's highest filled and lowest empty Kohn–Sham levels are given where they lie at the guest, shifted for its images, which can put them outside the gap.", "cells": "The film is modelled by 5 periodic cells, with no surface, which were chosen from 12 for a low energy and a wide gap. Each was built from chosen groups, with no dangling bond, by Wooten, Winer and Weaire's bond switching on our own rough springs, at a chosen 1.75 g/cm³, so its chemistry is assumed, and a deposited film has more defects. The learned potential PET-MAD-S 1.6 then relaxed each, with or without a brief anneal, and kept whichever of 50 or more local disturbances lowered it, and r²SCAN+rVV10 relaxed it to zero stress. This record uses 3 of them.", "check_against_measurements": "We found no measured energy of solution or charge level to check these against. Ten ions' bonds in silica, two silicate glasses and As₂Se₃ were a mean of 3.7% from those in X-ray absorption, and mostly too long, which missed our mark of 3%. The measured ions have compensating charges nearby, which these lack, and six are in a glass of another composition.", "known_errors": "Cells scatter by a median 0.14 eV, and in 10 trials another seed's first search moved the stablest energy by a mean of 0.15 eV (each about 6% of a typical one), and at worst by 0.65 eV. In cells four times as large, 9 energies at charge +1 moved by a mean of 0.02 eV (about 1%), 16 at +2 by 0.10 eV (2%), and 10 at higher charges by 0.25 eV (5%), and at worst by 0.53 eV. About a tenth of charged sites have a potential that is centred away from the guest, and can be further off. VASP's r²SCAN, at the same structures, differed from 21 energies of solution by a mean of 0.04 eV (1.5%). A search twice as hard found a site over 0.1 eV lower for 16 of 81 charges, and ended that much higher for 3. Real films have rarer and deeper sites, and other defects, than a few small cells do, and their density may differ.", "film_alone": {"atoms_in_a_cell": {"Si": 32, "C": 16, "O": 48, "H": 32}, "density_g_per_cm3": 1.85, "r²SCAN_permittivity_at_Γ_as_a_median_of_three_cells": {"static": 3.51, "optical": 2.25}, "gap_at_Γ_eV": {"r²SCAN": 5.6, "r²SCAN+rVV10": 5.43, "PBEsol": 5.04, "HSE06": 6.34, "DD-PBE0": 8.67}}, "definitions": "An energy of solution is that of moving one atom from its own crystal (bcc Li, relaxed in each semilocal method on a dense mesh), or from the vacuum, to the lowest site found in a cell. Any electrons go to or from the middle of that method's gap. A real contact sets another Fermi level, and each eV higher adds the charge × 1 eV, so a negative energy needn't mean that the metal dissolves. A charge is the whole cell's, and needn't be the guest's oxidation state. Its images are corrected by Kumagai and Oba's scheme. Charges from 0 to +1 were tried. A learned potential relaxed over 100 starts in a cell, in its voids and its bonds, and at each charge r²SCAN relaxed the lowest few and some others. The guest replaces no atom, so a slow reaction with the film could end lower. A charge has values only if r²SCAN leaves no loose electron, hole or spin in the film in at least half of the cells, though the film's own bonds may take up or give a pair of electrons. A level under 0 or over the gap lies in a band. Two of the film's atoms count as bonded up to 0.33 Å over their covalent radii's sum, unless both are Si, Ge, B or P and they share two or more N, O or C neighbours. A bond is listed as broken or made only if their distance also changes by over 0.5 Å, and a metal's contacts with metals, Si or Ge aren't listed.", "stablest_charge_at_mid-gap": {"r²SCAN": "+1", "r²SCAN+rVV10": "+1", "PBEsol": "+1", "HSE06": "+1", "DD-PBE0": "+1"}, "its_mean_energy_of_solution_eV": {"from_its_crystal": {"r²SCAN": -1.08, "r²SCAN+rVV10": -1.19, "PBEsol": -1.06}, "from_the_free_atom": {"r²SCAN": -2.65, "r²SCAN+rVV10": -2.81, "PBEsol": -2.73, "HSE06": -2.79, "DD-PBE0": -3.01}}, "references'_moments_μB": {"the_free_atom": 1.0}, "methods_agree_on": {"the_sign_from_its_crystal": true, "the_sign_from_the_free_atom": true}, "by_charge": {"+1": {"mean_from_its_crystal_eV": {"r²SCAN": -1.08, "r²SCAN+rVV10": -1.19, "PBEsol": -1.06}, "mean_from_the_free_atom_eV": {"r²SCAN": -2.65, "r²SCAN+rVV10": -2.81, "PBEsol": -2.73, "HSE06": -2.79, "DD-PBE0": -3.01}, "r²SCAN_lowest_sites": {"cell 1": {"from_its_crystal_eV": -1.19, "the_same_in_VASP_6.6.1_eV": -1.18, "charge_correction_in_that_eV": 0.45, "film's_bonds_changed": "none", "neighbours_Å": "O 1.92, O 2.03, O 2.03, O 2.12", "guest's_Bader_charge_e": 0.91, "cell's_moment_μB": 0, "atoms_within_3.6_Å_of_the_guest_xyz": "O 0.51 1.27 -1.35; O -0.29 0.73 1.87; O 0.77 -1.88 -0.03; O -1.64 -1.26 -0.48; Si -0.64 -2.57 -0.54; H 2.78 0.02 0.71; Si -1.29 -0.34 2.64; Si -2.93 -0.51 0.20; O 0.36 2.93 0.65; Si 0.93 0.67 -2.83; Si 1.09 2.76 -0.79; O 0.41 -0.84 -2.93; O -2.97 0.95 -0.43; Si 0.15 2.31 2.14; Si 2.38 -2.06 -0.44; O -2.64 -0.42 1.78; O -0.52 -1.76 2.68; C 3.22 -0.42 -0.19"}, "cell 2": {"from_its_crystal_eV": -0.88, "charge_correction_in_that_eV": 0.46, "film's_bonds_changed": "none", "neighbours_Å": "O 1.90, O 1.93, O 1.98", "guest's_Bader_charge_e": 0.92, "cell's_moment_μB": 0, "atoms_within_3.6_Å_of_the_guest_xyz": "O -1.22 -1.44 0.13; O 1.62 1.04 -0.11; O -0.35 1.48 1.27; H 1.68 -1.97 0.21; Si 1.08 2.20 0.96; Si -0.55 -2.67 1.06; H -2.05 1.91 -1.10; H -0.07 1.92 -2.32; Si -2.86 -1.34 -0.17; C 1.26 -2.83 0.75; Si -1.50 1.62 2.47; Si 3.01 1.24 -1.01; O -1.94 0.12 2.90; O -3.49 -0.16 0.70; O -0.93 -2.30 2.60"}, "cell 3": {"from_its_crystal_eV": -1.16, "charge_correction_in_that_eV": 0.43, "film's_bonds_changed": "none", "neighbours_Å": "O 2.00, O 2.08, O 2.12, O 2.15", "guest's_Bader_charge_e": 0.92, "cell's_moment_μB": 0, "atoms_within_3.6_Å_of_the_guest_xyz": "O -0.25 1.00 -1.72; O 1.17 -1.55 -0.75; O -1.27 -1.70 -0.11; O 1.03 -0.28 1.86; H -1.16 1.53 1.31; Si 0.03 -2.64 -0.39; C -1.44 1.07 2.27; O 1.74 2.21 -0.68; Si 1.24 1.63 -2.13; Si -0.21 -0.12 2.96; Si 2.69 -1.01 -1.10; Si -1.78 1.09 -2.33; O 3.16 -0.31 0.30; Si 2.67 -0.44 1.83; H -1.81 -1.38 -2.42; O -2.73 1.69 -1.17; C 2.42 0.22 -2.46; Si -2.84 -2.00 0.40; O -3.39 -0.53 0.80; O 0.37 -3.41 0.96"}}}}, "charges_with_no_value": {"0": "In r²SCAN an electron lies in the film, away from the guest, in most or all of the cells."}, "run_times": ["relaxations with a learned potential, and not DFT, 12 runs (129 atoms): 3 to 30 s each on one shared H100.", "relaxations at each charge, in r²SCAN at the searches' cutoff, in our DFT code, 3 runs (129 atoms): 503 to 1,053 s each on 8 vCPUs (AMD EPYC).", "single points in r²SCAN, then r²SCAN+rVV10, then PBEsol, with the search for lower states, in our DFT code, 6 runs (128 to 129 atoms): 62 to 122 s each on 8 vCPUs (AMD EPYC).", "single points in HSE06, then DD-PBE0, with the search for lower states, in our DFT code, 6 runs (128 to 129 atoms): 14 to 26 s each on one H200.", "relaxations of the film with the guest taken out, in r²SCAN at the searches' cutoff, in our DFT code, 3 runs (128 atoms): 63 to 64 s each on 4 vCPUs (AMD EPYC).", "the free atom in r²SCAN, in our DFT code (1 atoms): 29 s on 8 vCPUs (AMD EPYC).", "the free atom in r²SCAN+rVV10, in our DFT code (1 atoms): 35 s on 8 vCPUs (AMD EPYC).", "the free atom in PBEsol, in our DFT code (1 atoms): 17 s on 8 vCPUs (AMD EPYC).", "the free atom in HSE06, in our DFT code (1 atoms): 22 s on 8 vCPUs (AMD EPYC).", "the free atom in DD-PBE0, in our DFT code (1 atoms): 36 s on 8 vCPUs (AMD EPYC).", "the guest's own crystal, relaxed in r²SCAN, in our DFT code (1 atoms): 8 s on 8 vCPUs (AMD EPYC).", "the guest's own crystal, relaxed in r²SCAN+rVV10, in our DFT code (1 atoms): 10 s on 8 vCPUs (AMD EPYC).", "the guest's own crystal, relaxed in PBEsol, in our DFT code (1 atoms): 7 s on 8 vCPUs (AMD EPYC)."]}